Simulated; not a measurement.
{"step": "AlH(iPr-amd)* → Al(iPr-amd)* + H*", "abbreviations": {"iPr-amd": "N,N'-diisopropylacetamidinate, C8H17N2"}, "face": "CoAl(110)", "about": "Part of a network of reactions for the thermal atomic layer deposition of CoAl on itself. The slab was cut from the crystal at rev-vdW-DF2's lattice (a = 2.839 Å), and is 6.2 Å thick, with its lowest 50% of atoms held and Al and Co outermost. It's the face that NiAl and RhAl have lowest in rev-vdW-DF2, and its surface energy is 5% above that of CoAl's own lowest, (210), at the middle of the film's range of chemical potentials. In rev-vdW-DF2's tests of this slab with Cl, CO and an adatom, a finer k-mesh than the energies' moved an energy of adsorption by up to 0.02 eV (0.8%), a wider cell (where the site was the same) by 0.006 eV (0.3%), and more held layers by 0.04 eV (1.9%), where the percentages are of those energies' mean size. The clean slab has no moment in rev-vdW-DF2, but r²SCAN+rVV10 has a magnetic state that is 41 meV an atom lower, which isn't used.", "method": "Plane-wave PAW DFT in our DFT code. rev-vdW-DF2 made the structures and vibrations, from starts that learned potentials proposed, and r²SCAN+rVV10, optB88-vdW and RPBE are single points on those structures. optB88-vdW is close kin to rev-vdW-DF2, so their agreement shows little, and RPBE has no dispersion, so it binds large fragments too weakly. A star marks what is adsorbed. Each fragment is alone in its cell on a clean face, where a film that grows is crowded and rough. Energies are electronic, with no zero-point energy unless they say so. The slab is Al56Co56, with its lowest 56 atoms held, in a cell of 1.60 nm² by 25 Å, with a dipole correction. Its k-mesh is 2×2 shifted for structures and 2×2 shifted for energies, which are extrapolated from a Gaussian smearing of 0.2 eV. Each energy had a search for lower electronic states. rev-vdW-DF2's also tested for a magnet, and the other methods have spin only where it found one. Wavenumbers are with the slab held still, so by the reduced mass the stretch of a bond to one of its atoms is too low, by up to about half where that atom is much the lighter. Reactants and products are each at their lowest found, and apart, from runs that aren't among those timed here. Atoms count as bonded within 1.22 times the sum of their covalent radii plus 0.1 Å, and hollows of different stacking aren't told apart.", "search": "The learned potential PET-MAD began 18 scans and 40 guesses with the bonds half made, and refined the lowest, which it also tried at 24 other places. Another learned potential climbed from 32 copies of the lowest tops. DFT tried 4 of the lowest paths, and a lower one may exist. Moves between sites and conformers are taken to be faster than the step. One calculator jumped between all these structures, which is the likely cause of any warning on its trajectory's energy.", "known_errors": ["Against 15 barriers of small molecules on Ru, Rh, Ir and NiAl, derived from measurements (three are those of functionals that match molecular beams, one of them RPBE), the mean absolute error was 0.41 eV (46% of the mean size) in rev-vdW-DF2, 0.50 (55%) in r²SCAN+rVV10, 0.35 (39%) in optB88-vdW and 0.16 (18%) in RPBE. On average rev-vdW-DF2 put the 7 from the gas 0.56 eV (77%) too low, the 5 splittings on the surface 0.29 eV (31%) too low and the 3 recombinations 0.28 eV (22%) too high. In rev-vdW-DF2, 29 differences between them of over 0.2 eV (0.87 on average) were 58% off, and 86% had the right sign. So rev-vdW-DF2 missed our pass mark (0.2 eV and 25%, with differences under 50% off and 85% right in sign). RPBE met it. Trends between faces are barely tested. No measured case had a halogen, a precursor or a large ligand, or was on Mo or a silicide.", "In all 26 whole reactions that were checked against tabulated enthalpies (of metal halides, carbonyls and RuO₄), all four methods put the way from the gaseous precursor to the film too far uphill, by a mean 1.6 to 1.9 eV a molecule (47% to 57% of the mean size). Their spread doesn't show this error, and how it's shared among the steps is unknown.", "A random 162 steps were searched again on PET-MAD alone, about three times as hard and from another seed. In rev-vdW-DF2 its top was over 0.1 eV lower (about 14% of a typical barrier) in 24, and that much higher in 11. Only 10 of the lower ones were converged saddles that lead to the products, and those were at most 0.5 eV lower.", "As a test of the program alone, VASP made r²SCAN+rVV10 single points on the same structures for 1099 steps of smaller fragments without spin. Its barriers differed from our DFT code's by a mean 0.004 eV (0.6% of their mean size), and by at most 0.03."], "outcome": "The top is a saddle that was converged on DFT's forces, with a negative curvature along its mode. DFT relaxations from its two sides gave the structures before and after it. Those could stop at 0.05 eV/Å, so either may be a shelf and no true minimum.", "top_above_the_reactants_eV": {"rev-vdW-DF2": 0.05, "r²SCAN+rVV10": 0.06, "optB88-vdW": 0.07, "RPBE": 0.05, "range": "0.02 eV, of values near zero (0.02 eV without RPBE)"}, "reaction_energy_eV": {"rev-vdW-DF2": -0.04, "r²SCAN+rVV10": -0.01, "optB88-vdW": -0.01, "RPBE": -0.04, "range": "0.03 eV, of values near zero (0.03 eV without RPBE)", "signs": "too near zero to tell"}, "rates": {"about": "By transition-state theory, at kT/h over the highest in free energy of the top and the two sides, with no tunnelling, diffusion or count of equivalent paths. Where two fragments meet, a constant is per site, and is to be multiplied by both coverages. The adsorbate's atoms vibrate harmonically on a rigid slab, with imaginary modes and those under 50 cm⁻¹ raised to that, which understates the entropy of what is loosely bound.", "°C": [200, 300, 400], "forward": {"rev-vdW-DF2_zero_point_change_to_the_top_eV": -0.05, "rev-vdW-DF2_prefactor_over_the_top_at_300_°C_per_s": "1.7e+13", "log10_rate_constant_per_s": {"rev-vdW-DF2": [13.0, 13.1, 13.1], "r²SCAN+rVV10": [13.0, 13.1, 13.1], "optB88-vdW": [13.0, 13.1, 13.1], "RPBE": [13.0, 13.1, 13.1], "range": [0.0, 0.0, 0.0], "range_without_RPBE": [0.0, 0.0, 0.0]}}, "backward": {"rev-vdW-DF2_zero_point_change_to_the_top_eV": -0.03, "rev-vdW-DF2_prefactor_over_the_top_at_300_°C_per_s": "9.2e+12", "log10_rate_constant_per_s": {"rev-vdW-DF2": [12.1, 12.3, 12.4], "r²SCAN+rVV10": [12.4, 12.5, 12.6], "optB88-vdW": [12.3, 12.5, 12.6], "RPBE": [12.0, 12.2, 12.4], "range": [0.4, 0.3, 0.2], "range_without_RPBE": [0.3, 0.2, 0.2]}}}, "in_rev-vdW-DF2": {"apart": {"AlH(iPr-amd)*": "Al to 2 Al and 2 Co; H to 1 Co", "Al(iPr-amd)*": "Al to 2 Al and 2 Co", "H*": "H to 2 Co"}, "along_the_path": {"before": {"eV_against_the_top_on_the_structures_mesh": -0.05, "parting_Al1–H29_Å": 1.95, "bonded": "Al to 2 Al and 2 Co; H to 1 Co"}, "top": {"eV_against_the_top_on_the_structures_mesh": 0.0, "parting_Al1–H29_Å": 2.39, "bonded": "Al to 2 Al and 2 Co; H to 1 Co"}, "after": {"eV_against_the_top_on_the_structures_mesh": -0.12, "parting_Al1–H29_Å": 3.07, "bonded": "Al to 2 Al and 2 Co; H to 2 Co"}}, "at_the_top": {"bonds_to_the_slab_Å": {"Al1–Co(s)": [2.4, 2.43], "Al1–Al(s)": [2.84, 2.84], "H29–Co(s)": [1.54]}, "own_bonds_Å": {"Al1–C6": 2.37, "C2–C6": 1.5, "Al1–N7": 1.95, "C6–N7": 1.34, "N7–C8": 1.46, "C8–C10": 1.53, "C8–C14": 1.53, "Al1–N18": 1.95, "C6–N18": 1.34, "N18–C19": 1.46, "C19–C21": 1.53, "C19–C25": 1.53}, "bader_charge_e": 0.67, "bader_charges_e": {"Al1": 1.89, "C2": 0.02, "C6": 0.98, "N7": -1.36, "C8": 0.39, "C10": 0.01, "C14": 0.01, "N18": -1.36, "C19": 0.39, "C21": 0.01, "C25": 0.01}, "work_function_eV": {"clean": 5.01, "with_it": 3.85}, "d_band_centre_of_the_bonded_atoms_when_clean_eV": -0.72, "largest_move_of_a_slab_atom_Å": 0.13, "wavenumbers_cm-1": "427i 36 44 48 56 60 65 92 97 99 110 120 188 195 219 235 237 243 261 269 271 303 389 418 425 440 440 500 546 562 606 808 818 872 894 895 910 919 919 1007 1009 1059 1106 1112 1127 1151 1160 1229 1290 1295 1329 1341 1342 1343 1352 1361 1362 1407 1419 1419 1424 1424 1432 1435 1436 1441 1442 1466 1485 1716 2892 2896 2900 2902 2926 2928 2962 2971 2974 2980 2981 3003 3005 3009 3009 3024 3064", "structure_Å": "Al1 0.00 0.00 1.86; C2 0.29 0.28 5.71; H3 -0.64 -0.03 6.21; H4 1.11 -0.34 6.10; H5 0.48 1.32 5.98; C6 0.16 0.14 4.22; N7 -0.54 0.99 3.45; C8 -1.31 2.11 3.97; H9 -1.28 2.07 5.08; C10 -0.70 3.45 3.54; H11 -1.26 4.29 3.98; H12 -0.76 3.56 2.44; H13 0.35 3.52 3.83; C14 -2.78 2.00 3.55; H15 -3.37 2.81 4.00; H16 -2.88 2.08 2.46; H17 -3.21 1.04 3.86; N18 0.72 -0.83 3.48; C19 1.51 -1.94 4.00; H20 1.44 -1.93 5.10; C21 2.99 -1.78 3.62; H22 3.11 -1.83 2.52; H23 3.39 -0.82 3.96; H24 3.59 -2.59 4.06; C25 0.95 -3.28 3.52; H26 1.51 -4.11 3.98; H27 -0.11 -3.38 3.78; H28 1.04 -3.38 2.43; H29 1.74 1.51 1.22; Al(s) -1.17 1.68 -0.11; Al(s) 1.20 -1.66 -0.10; Co(s) 1.21 0.85 -0.07; Co(s) -1.10 -0.78 -0.12"}}, "notes": ["Whatever has over nine atoms other than H is in a wider cell than the rest. Each energy is taken against its own cell's clean slab."], "doubts": ["Some of these results are doubtful; see the notes after them."], "notes_on_the_results": {"doubts": ["The top had the program's warning on its electronic state: unconfirmed nonmagnetic state."]}, "run_times": ["a search for a fragment's poses with the learned potential PET-MAD (141 atoms): 1,623 s on 16 vCPUs (AMD EPYC).", "a search for a step's saddles with the learned potential PET-MAD (141 atoms): 976 s on 16 vCPUs (Intel Xeon).", "rev-vdW-DF2 search for a saddle and its ends in our DFT code, with the learned potential PET-MAD choosing the steps, 2 runs (141 atoms): 1,278 to 1,395 s each on 16 vCPUs (AMD EPYC, Intel Xeon).", "rev-vdW-DF2 relaxation of a slab in our DFT code (112 atoms): 90 s on 16 vCPUs (AMD EPYC).", "rev-vdW-DF2 single point on a slab in our DFT code, with a search for lower electronic states, 3 runs (112 to 141 atoms): 39 to 1,491 s each on 16 vCPUs (AMD EPYC).", "r²SCAN+rVV10 single point on a slab in our DFT code, with a search for lower electronic states, 2 runs (112 to 141 atoms): 161 to 229 s each on 16 vCPUs (AMD EPYC).", "optB88-vdW single point on a slab in our DFT code, with a search for lower electronic states, 2 runs (112 to 141 atoms): 59 to 188 s each on 16 vCPUs (AMD EPYC, Intel Xeon).", "RPBE single point on a slab in our DFT code, with a search for lower electronic states, 2 runs (112 to 141 atoms): 37 to 42 s each on 16 vCPUs (AMD EPYC).", "searches for saddles and their ends with a learned potential, and not DFT (141 atoms): 36 s on one shared H100.", "rev-vdW-DF2 force constants of an adsorbate by finite differences in our DFT code, 5 runs (141 atoms): 994 to 2,213 s each on 16 vCPUs (AMD EPYC, Intel Xeon)."]}